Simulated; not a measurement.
{"material": "amorphous Co₈₇Zr₇B₆", "nominal_atomic_percent": {"B": 6.0, "Co": 87.0, "Zr": 7.0}, "how_its_cells_were_made": "The learned potential PET-OMat-S 1.0 cooled 4 melts of about 100 atoms (starting temperature 2500 to 2800 K) at 69 to 77 K/ps, with its pressure corrected to DFT's, to 45% of their starting temperature, and then to 300 K in a few ps. VASP, in r²SCAN at one k-point, with collinear spin from a ferromagnetic start, then relaxed each glass's atoms and volume at 0 K. So fast a quench leaves more disorder than a real glass has, and the composition may really crystallise or unmix.", "cell": "Number 1 of 4. One cell's values scatter about the glass's.", "atoms_in_the_cell": {"B": 6, "Co": 86, "Zr": 7}, "structure": {"method": "A learned potential's quench, relaxed in r²SCAN by VASP.", "cubic_cell_side_angstrom": 10.397, "positions_angstrom": {"B": [[9.86, 5.0, 7.01], [6.18, 3.94, 5.63], [4.97, 1.23, 0.86], [4.08, 0.25, 8.03], [9.69, 5.64, 3.88], [3.88, 5.44, 8.44]], "Co": [[7.19, 6.72, 3.67], [9.02, 3.25, 8.56], [1.54, 2.18, 5.65], [7.1, 8.43, 5.39], [0.27, 7.62, 1.47], [4.85, 4.61, 10.04], [6.19, 2.63, 4.04], [8.64, 2.1, 4.16], [8.68, 6.14, 2.01], [3.79, 4.83, 1.76], [7.82, 4.5, 4.11], [0.78, 3.42, 7.4], [0.85, 0.11, 6.77], [8.49, 9.8, 3.97], [7.64, 3.08, 2.14], [1.84, 3.34, 1.52], [5.1, 7.21, 4.6], [2.47, 0.53, 4.32], [3.28, 5.88, 3.87], [4.82, 9.51, 1.13], [1.74, 5.67, 7.5], [5.15, 6.89, 2.18], [5.29, 4.82, 3.98], [0.46, 5.27, 0.94], [3.19, 7.34, 8.25], [6.23, 8.86, 3.14], [9.47, 2.06, 6.53], [2.97, 1.09, 1.9], [9.81, 6.93, 7.73], [4.76, 0.79, 3.29], [3.16, 3.66, 8.02], [8.72, 6.26, 5.72], [0.67, 6.32, 5.47], [1.22, 8.93, 4.94], [6.17, 0.16, 9.72], [5.05, 7.97, 6.79], [5.86, 10.31, 7.13], [9.46, 7.67, 3.82], [3.72, 0.44, 9.96], [1.1, 7.3, 9.57], [4.95, 2.0, 8.43], [2.43, 6.67, 1.44], [2.38, 1.47, 8.09], [1.29, 7.17, 3.45], [4.76, 9.59, 5.05], [8.53, 8.57, 1.84], [6.44, 4.95, 1.87], [0.85, 2.29, 3.39], [8.08, 4.02, 6.45], [4.15, 5.49, 6.39], [7.97, 5.47, 8.33], [9.7, 4.0, 2.62], [10.36, 5.14, 9.09], [9.82, 9.27, 8.28], [2.25, 4.39, 5.51], [5.08, 2.9, 1.93], [5.61, 6.38, 8.4], [6.82, 6.11, 10.35], [6.64, 8.29, 0.58], [3.25, 3.08, 3.58], [6.86, 2.11, 6.66], [1.26, 8.11, 7.16], [6.64, 0.5, 4.83], [3.11, 9.7, 6.59], [3.48, 2.74, 10.35], [5.76, 4.13, 7.63], [1.55, 1.0, 0.08], [8.65, 4.62, 0.26], [10.37, 1.16, 8.67], [2.92, 7.39, 5.67], [10.16, 4.0, 5.14], [1.35, 4.79, 3.34], [2.45, 5.22, 9.91], [10.27, 0.57, 4.82], [4.32, 6.97, 0.03], [4.7, 8.88, 9.02], [1.15, 3.2, 9.64], [8.35, 0.04, 6.38], [6.49, 5.98, 6.08], [9.03, 7.24, 10.12], [9.54, 8.56, 5.98], [8.42, 9.98, 10.27], [7.97, 0.98, 8.46], [1.98, 9.62, 8.79], [0.21, 9.45, 0.04], [2.55, 8.88, 0.53]], "Zr": [[7.09, 0.62, 1.97], [6.72, 2.93, 10.03], [9.63, 2.09, 0.72], [3.36, 8.72, 3.09], [4.26, 2.04, 5.93], [0.5, 10.09, 2.5], [7.39, 8.33, 8.17]]}}, "density": {"method": "The volume that VASP's r²SCAN gave after the learned potential's quench.", "known_error": "Against 31 measured amorphous metals it was 3% high on average, and its root-mean-square error in a change was 9%.", "g_per_cm3": 8.53}}